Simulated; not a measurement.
{"formula": "Sr8IrPd2", "space_group": "C2/m", "property": "relaxed structure and formation energy", "method": {"name": "r²SCAN+rVV10", "program": "our DFT code", "known_error": "On crystals of molecules or chains in our tests, it missed measured formation enthalpies by 0.07 eV per atom and volumes by 3% on average. Its competing phases and elements may have used any of our builds. Put on one zero, their energies agreed within 0.13 meV per atom in nine of ten, but about one magnetic run in fifty ended in another state."}, "notes": ["A learned potential took the relaxation's first steps, and DFT finished it. No distortion of lower symmetry was looked for, except any that an order of spins or orbitals brings, so the crystal may be unstable against one.", "The values with spin–orbit coupling rest on a further run, with no atom moved. All the others leave it out. In our tests on six compounds, our DFT code and VASP differed by 0.01 eV per atom on average in the coupling's effect on the formation energy.", "The hull is built from a list of measured and predicted phases of these elements, in the same method. Most of those were relaxed by a learned potential and then loosely by DFT, which in a few left the potential's cell as it was.", "In our tests the cohesive energies of 22 transition metals missed by 0.4 eV per atom on average, and a compound carries its elements' errors in proportion.", "The states at the Fermi level are averaged over about 0.1 eV.", "A label such as Sr1 counts that element's sites, in the structure's order.", "Our list of phases has no other structure of this formula, so none was compared."], "caution": "Some of these results are doubtful; see the notes after them.", "values": {"formation_energy_eV_per_atom": -0.215, "energy_above_hull_meV_per_atom": 95, "cohesive_energy_eV_per_atom": 3.13, "band_gap_eV": 0.0, "states_at_fermi_level_per_eV_per_atom": 0.55, "unenhanced_sommerfeld_coefficient_mJ_per_K2_per_mol_of_atoms": 1.29, "density_g_per_cm3": 4.03, "volume_Å3_per_atom": 41.42, "magnetic_order": "none", "formation_energy_with_spin_orbit_eV_per_atom": -0.2, "band_gap_with_spin_orbit_eV": 0.0, "states_at_fermi_level_with_spin_orbit_per_eV_per_atom": 0.55, "dimensions_of_bonding": 1, "is_polar": false, "nearest_neighbours_Å": {"Pd–Pd": 2.84, "Sr–Ir": 2.86, "Sr–Pd": 2.98}, "neighbours": {"Sr1": "1 Ir at 2.93 Å and 1 Pd at 3.09 Å (Ir–Sr–Pd 82°)", "Sr2": "1 Pd at 2.98 Å", "Sr3": "1 Ir at 2.86 Å and 2 Pd at 3.14 Å", "Ir": "6 Sr (4 at 2.86 and 2 at 2.93 Å) [octahedron, angles 83 to 97°]", "Pd": "1 Pd at 2.84 Å and 6 Sr (1 at 2.98, 1 at 3.09 and 4 at 3.14 Å)"}, "shortest_distances_of_other_pairs_Å": {"Sr–Sr": 3.78, "Ir–Pd": 3.95}, "lowest_mixture_of_other_formulas": [{"formula": "Sr7Pd3", "space_group": "Pnma", "share_of_atoms": 0.606, "formation_energy_eV_per_atom": -0.401, "structure_is_by_analogy": true}, {"formula": "Sr6Ir", "space_group": "Pnma", "share_of_atoms": 0.297, "formation_energy_eV_per_atom": -0.128, "structure_is_from": "Alexandria"}, {"formula": "SrIr", "space_group": "P6_3/mmc", "share_of_atoms": 0.097, "formation_energy_eV_per_atom": -0.297, "structure_is_by_analogy": true}], "energy_above_that_mixture_meV_per_atom": 95}, "structure": {"cell": {"a": 14.241, "b": 7.862, "c": 8.138, "beta": 90.14}, "sites": [["Sr", "4i", 0.1946, 0, 0.8846], ["Sr", "4i", 0.2875, 0, 0.3981], ["Sr", "8j", 0.0373, 0.2407, 0.2555], ["Ir", "2a", 0, 0, 0], ["Pd", "4i", 0.0963, 0, 0.5458]], "relaxed_in": "r²SCAN+rVV10", "before_relaxation": {"source": "a calculated one from the Alexandria database", "space_group": "C2/m", "cell": {"a": 14.362, "b": 7.846, "c": 8.217, "beta": 90.09}, "sites": [["Sr", "4i", 0.1949, 0, 0.8864], ["Sr", "4i", 0.2891, 0, 0.3984], ["Sr", "8j", 0.0385, 0.2411, 0.2569], ["Ir", "2a", 0, 0, 0], ["Pd", "4i", 0.0985, 0, 0.5474]]}}, "notes_on_the_results": {"notes": ["The strongest bonds, judged by their lengths, form chains, and the shortest contact between those is Sr–Sr at 4.08 Å.", "The formation energy is relative to fcc Sr (ferromagnetic in r²SCAN+rVV10, unlike the real metal; the moments lower that metal by about 8 meV per Sr atom), fcc Ir and fcc Pd (ferromagnetic in r²SCAN+rVV10, unlike the real metal; the moments lower that metal by about 10 meV per Pd atom).", "No moments survive from a start with parallel spins.", "The Sr–Sr contact of 4.08 Å isn't counted as a bond, but is at most 5% longer than the bonds in Sr metal, so the crystal's bonding may well be three-dimensional after all."]}, "run_times": {"relaxation_and_ground_state": ["The learned potential PET-MAD, first guess at the structure, which DFT may not use (11 atoms): 12 s on 4 vCPUs (Intel Xeon).", "Our DFT code, r²SCAN+rVV10 single point (11 atoms, 3×3×3 k-mesh, spin-polarised): 96 s on 4 vCPUs (Intel Xeon).", "Our DFT code, r²SCAN+rVV10 single point, 2 runs (11 atoms, 90 k-points, light settings): 15 s and 28 s (spin-polarised) on 16 vCPUs (Intel Xeon).", "Our DFT code, r²SCAN+rVV10 relaxation, 2 runs (11 atoms): 37 s (90 k-points, 6 steps) and 47 s (200 k-points, 3 steps) on 16 vCPUs (Intel Xeon).", "Our DFT code, r²SCAN+rVV10 single point with band energies (11 atoms, 120 k-points, bands at 168 k-points): 19 s on 16 vCPUs (AMD EPYC).", "Our DFT code, r²SCAN+rVV10 single point with density of states (11 atoms, 48 k-points, 384-point k-mesh for the density of states): 12 s on 16 vCPUs (Intel Xeon).", "Our DFT code, r²SCAN+rVV10+SOC single point with density of states (11 atoms, 48 k-points, 384-point k-mesh for the density of states): 74 s on 16 vCPUs (Intel Xeon).", "Together these used 69 vCPU-minutes."]}}